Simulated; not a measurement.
{"formula": "Sc2OSe2", "space_group": "C2/m", "property": "spin–orbit splittings at the band edges", "method": {"name": "r²SCAN with spin–orbit coupling", "program": "dft", "known_error": "In our tests on 11 semiconductors with no atom heavier than tellurium, r²SCAN's split-off energies were typically 5% under the measured ones (in Carrier and Wei, arXiv:cond-mat/0403409), while its gaps are usually too narrow, and its spin splittings have had only one test against measurement (Sakano et al., arXiv:1205.3005)."}, "notes": ["The bands, and so the gap, were made self-consistent with spin–orbit coupling, with no atom moved.", "The crystal has an inversion, which with time reversal keeps every level twofold, so no band's spins are split.", "Coordinates of k are in the reciprocal axes of the conventional cell.", "The remaining notes are on the crystal's structure and ground state.", "The gap in r²SCAN is typically 20 to 30% too narrow, by our tests."], "caution": "Some of these results are doubtful; see the notes after them.", "values": {"r²SCAN_gap_without_the_coupling_eV": 1.41, "r²SCAN_gap_with_the_coupling_eV": 1.34, "valence_top_at": "Γ", "conduction_bottom_at": "zone-boundary point k = (1, 0, 0)", "valence_spin_splitting_meV": 0, "valence_spin_splitting_coefficient_α_eV_Å": 0, "conduction_spin_splitting_meV": 0, "conduction_spin_splitting_coefficient_α_eV_Å": 0}, "structure": {"cell": {"a": 11.836, "b": 5.41, "c": 7.361, "beta": 120.63}, "sites": [["Sc", "4i", 0.0246, 0, 0.3163], ["Sc", "4i", 0.3079, 0, 0.8802], ["O", "4i", 0.1269, 0, 0.6318], ["Se", "4i", 0.1805, 0, 0.1093], ["Se", "4i", 0.4601, 0, 0.7164]], "relaxed_in": "r²SCAN", "starting_structure": "a calculated one from the Alexandria database"}, "ground_state": {"method": "r²SCAN", "program": "dft", "energy_above_hull_meV_per_atom": 44, "magnetic_order": "none"}, "notes_on_the_results": {"notes": ["Without the coupling, the valence edge at Γ has three levels within 616 meV. With it, the second pair of levels there lies 220 meV lower than the first, and the third 749 meV lower. The closest fit to one threefold level has a split-off energy of 363 meV. That doesn't count as a value, since levels so far apart may be unrelated, and fit by chance.", "Without the coupling, the conduction edge isn't a threefold level that lies clear of the other bands, so it gets no split-off energy."]}, "run_times": {"this_property": ["r²SCAN+SOC single point with band energies (10 atoms, 45 k-points, with a search for the band edges over many further k-points): 14 s on 16 vCPUs (AMD EPYC)."]}}